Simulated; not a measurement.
{"formula": "Hf3TiRh4", "space_group": "P4/mmm", "property": "relaxed structure and formation energy", "method": {"name": "r²SCAN", "program": "dft", "known_error": "On alloys and other crystals with few anions or none in our tests, it missed measured formation enthalpies by 0.05 eV per atom and volumes by 1.5% on average. Its competing phases and elements may have used any of our builds. Put on one zero, their energies agreed within 0.13 meV per atom in nine of ten, but about one magnetic run in fifty ended in another state."}, "notes": ["A learned potential took the relaxation's first steps, and DFT finished it. No distortion of lower symmetry was looked for, except any that an order of spins or orbitals brings, so the crystal may be unstable against one.", "The values with spin–orbit coupling rest on a further run, with no atom moved. All the others leave it out.", "The hull is built from a list of measured and predicted phases of these elements, in the same method. Most of those were relaxed by a learned potential and then loosely by DFT, which in a few left the potential's cell as it was.", "In our tests the cohesive energies of 22 transition metals missed by 0.4 eV per atom on average, and a compound carries its elements' errors in proportion.", "The states at the Fermi level are averaged over about 0.1 eV.", "A label such as Hf1 counts that element's sites, in the structure's order.", "The formation energy is relative to hcp Hf, ω-Ti (lower in r²SCAN than its usual form) and fcc Rh.", "Our list of phases has no other structure of this formula, so none was compared."], "values": {"formation_energy_eV_per_atom": -0.843, "energy_above_hull_meV_per_atom": 82, "cohesive_energy_eV_per_atom": 6.53, "band_gap_eV": 0.0, "states_at_fermi_level_per_eV_per_atom": 0.89, "unenhanced_sommerfeld_coefficient_mJ_per_K2_per_mol_of_atoms": 2.11, "density_g_per_cm3": 12.46, "volume_Å3_per_atom": 16.58, "magnetic_order": "none", "formation_energy_with_spin_orbit_eV_per_atom": -0.848, "band_gap_with_spin_orbit_eV": 0.0, "states_at_fermi_level_with_spin_orbit_per_eV_per_atom": 0.89, "dimensions_of_bonding": 3, "is_polar": false, "nearest_neighbours_Å": {"Ti–Rh": 2.69, "Hf–Rh": 2.79}, "neighbours": {"Hf1": "8 Rh at 2.84 Å and 6 Hf (4 at 3.15 and 2 at 3.44 Å)", "Hf2": "8 Rh (4 at 2.79 and 4 at 2.82 Å), 5 Hf (4 at 3.15 and 1 at 3.44 Å) and 1 Ti at 3.22 Å", "Ti": "8 Rh at 2.69 Å, 4 Ti at 3.15 Å and 2 Hf at 3.22 Å", "Rh1": "8 Hf (4 at 2.79 and 4 at 2.84 Å) and 4 Rh at 3.15 Å", "Rh2": "4 Ti at 2.69 Å, 4 Hf at 2.82 Å and 5 Rh (1 at 3.00 and 4 at 3.15 Å)"}, "lowest_mixture_of_other_formulas": [{"formula": "Hf2TiRh3", "space_group": "Immm", "share_of_atoms": 0.75, "formation_energy_eV_per_atom": -0.917, "structure_is_by_analogy": true}, {"formula": "HfRh", "space_group": "Cmcm", "share_of_atoms": 0.25, "formation_energy_eV_per_atom": -0.946, "structure_is_by_analogy": true}], "energy_above_that_mixture_meV_per_atom": 82}, "structure": {"cell": {"a": 3.154, "c": 13.331}, "sites": [["Hf", "1a", 0, 0, 0], ["Hf", "2g", 0, 0, 0.2584], ["Ti", "1b", 0, 0, 0.5], ["Rh", "2h", 0.5, 0.5, 0.1323], ["Rh", "2h", 0.5, 0.5, 0.3876]], "relaxed_in": "r²SCAN", "before_relaxation": {"source": "a calculated one from the Alexandria database", "space_group": "P4/mmm", "cell": {"a": 3.232, "c": 12.914}, "sites": [["Hf", "1a", 0, 0, 0], ["Hf", "2g", 0, 0, 0.2569], ["Ti", "1b", 0, 0, 0.5], ["Rh", "2h", 0.5, 0.5, 0.1285], ["Rh", "2h", 0.5, 0.5, 0.3837]]}}, "notes_on_the_results": {"notes": ["No lower state came from starting with parallel or opposed spins. The first, coarse run had moments, which died in the relaxation."]}, "run_times": {"relaxation_and_ground_state": ["The learned potential PET-MAD, first guess at the structure, which DFT may not use (8 atoms): 10 s on 4 vCPUs (Intel Xeon).", "r²SCAN single point, 18 runs: from 8 s (8 atoms, 256 k-points, light settings) to 35 s (16 atoms, 128 k-points, spin-polarised, light settings) on 4 vCPUs (AMD EPYC), summing to 5.8 min.", "r²SCAN single point (16 atoms, 128 k-points, spin-polarised, light settings): 17 s on 16 vCPUs (AMD EPYC).", "r²SCAN relaxation, 3 runs (8 atoms): from 8 s (676 k-points, 4 steps) to 18 s (288 k-points, spin-polarised, 6 steps) on 16 vCPUs (AMD EPYC), summing to 42 s.", "r²SCAN single point with band energies (8 atoms, 324 k-points, bands at 175 k-points): 26 s on 4 vCPUs (AMD EPYC).", "r²SCAN single point with density of states (8 atoms, 243 k-points, 1,944-point k-mesh for the density of states): 20 s on 4 vCPUs (AMD EPYC).", "r²SCAN+SOC single point with density of states (8 atoms, 243 k-points, 1,944-point k-mesh for the density of states): 36 s on 16 vCPUs (AMD EPYC).", "Together these used 52 vCPU-minutes."]}}